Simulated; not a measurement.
{"formula": "P", "space_group": "P-3m1", "property": "relaxed structure and formation energy", "method": {"name": "r²SCAN+rVV10", "program": "dft", "known_error": "On layered crystals in our tests, it missed measured formation enthalpies by 0.08 eV per atom and volumes by 1.9% on average. Its competing phases and elements may have used one too. Put on one zero, their energies agreed within 0.13 meV per atom in nine of ten, but about one magnetic run in fifty ended in another state."}, "notes": ["The hull is built from a list of measured and predicted phases of these elements, in the same method. Most of those were relaxed by a learned potential and then loosely by DFT, which in a few left the potential's cell as it was."], "caution": "Some of these results are doubtful; see the notes after them.", "structure": {"cell": {"a": 3.27, "c": 4.658}, "sites": [["P", "2d", "1/3", "2/3", 0.1317]], "relaxed_in": "r²SCAN+rVV10", "before_relaxation": {"source": "a calculated one from the Alexandria database", "space_group": "C2/m", "cell": {"a": 5.675, "b": 3.279, "c": 5.853, "beta": 100.49}, "sites": [["P", "4i", 0.1869, 0, 0.1075]]}}, "values": {"formation_energy_eV_per_atom": 0.048, "energy_above_hull_meV_per_atom": 53, "cohesive_energy_eV_per_atom": 3.5, "band_gap_eV": 0.32, "gap_is_direct": false, "least_direct_gap_eV": 1.91, "density_g_per_cm3": 2.38, "volume_Å3_per_atom": 21.57, "magnetic_order": "none", "dimensions_of_bonding": 2, "is_polar": false, "nearest_neighbours_Å": {"P–P": 2.25}, "neighbours": {"P": "3 P at 2.25 Å"}}, "measured": ["Measured on P (A17, Cmce): band gap 0.3 eV.", "Measured on P (black phosphorus, Cmce): band gap 0.3 eV (bulk).", "Measured on P (black phosphorus, Cmce): band gap 0.3 eV (direct).", "Measured on P (black, Cmce): band gap 0.31 eV (electrical and photoconductivity measurements).", "Measured on P (phase not stated): cohesive energy 331 kJ/mol (atomization enthalpy at 0 K).", "Measured on P (white (P4 molecular), I-43m): cohesive energy 316.5 kJ/mol (standard enthalpy of atomization).", "Measured on P (phase not stated): cohesive energy 316.3 kJ/mol (atomization enthalpy at 298 K).", "Measured on P (P4 molecular solid): density 1.82 g/cm³ (298 K).", "Measured on P (yellow (white) phosphorus, I-43m): density 1.82 g/cm³ (293 K).", "Measured on P (phase not stated): density 1.83 g/cm³ (293 K).", "Measured on P (red): formation enthalpy -17.57 kJ/mol (298 K, relative to white phosphorus).", "Measured on P (red, triclinic): formation enthalpy -17.6 kJ/mol (298 K).", "Measured on P (red): formation enthalpy -17.5 kJ/mol (298.15 K).", "Measured on P (Cmce): volume 19.03 Å³/atom (293 K, diffraction)."], "notes_on_the_results": {"notes": ["DFT reaches this structure both by itself and after a learned potential has taken the relaxation's first steps. No distortion of lower symmetry was looked for, except any that an order of spins or orbitals brings, so the crystal may be unstable against one.", "With a gap as narrow as this crystal's, r²SCAN+rVV10 can put the wrong valley lowest, as it does in Ge.", "The crystal's relaxation began in space group C2/m with 2 atoms in the primitive cell, and ended within 0.03 Å of the higher symmetry of space group P-3m1.", "The strongest bonds, judged by their lengths, form layers, and the shortest contact between those is P–P at 3.92 Å.", "The formation energy is relative to black P (measured enthalpies usually start from red P or else from white P, which lies higher).", "The crystal lies 53 meV per atom above another structure of this formula, in space group P2/c. That structure has a formation energy of −0.005 eV per atom and 22.1 Å³ per atom, and is listed with 84 atoms in its primitive cell. On its own mesh of k-points, that structure's gap is 1.6 eV in r²SCAN+rVV10. The Materials Project or the COD lists a sample in that space group.", "No moments survive from a start with parallel spins.", "The band gap is indirect, from A to a point near k = (0, 0.38, 0.1). The least direct gap lies at a point near k = (0, 0.23, 0.42). Here k is in the reciprocal axes of the conventional cell.", "In r²SCAN+rVV10, a gap as narrow as this crystal's is often half the real one, or less."]}, "run_times": {"relaxation_and_ground_state": ["The learned potential PET-MAD, first guess at the structure, which DFT may not use (2 atoms): 10 s on 4 vCPUs (AMD EPYC).", "r²SCAN+rVV10 single point, 2 runs (2 atoms, spin-polarised): 5 s (196 k-points) and 6 s (180 k-points) on 4 vCPUs (AMD EPYC).", "r²SCAN+rVV10 relaxation, 5 runs (2 atoms): from 6 s (196 k-points, 6 steps) to 11 s (405 k-points, 11 steps) on 4 vCPUs (AMD EPYC), summing to 40 s.", "r²SCAN+rVV10 single point with band energies, 3 runs (2 atoms, 480 k-points): from 6 s (bands at 76 k-points) to 9 s (bands at 692 k-points) on 4 vCPUs (AMD EPYC), summing to 21 s.", "Together these used 5.5 vCPU-minutes."]}}